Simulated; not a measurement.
{"formula": "LiEuCo4P4", "space_group": "P4/mmm", "property": "electric field gradients and quadrupole couplings", "method": {"name": "r²SCAN", "program": "dft", "known_error": "In our tests on 74 crystals, none a known magnet or with a U, 83 quadrupole couplings lay typically 10% from the measured ones, but small ones can be far off, and in four salts with nearly degenerate d orbitals Fe's Mössbauer splittings were mostly 1.6 to 3 times too large."}, "notes": ["The gradients are for atoms at rest. Vzz is the tensor's principal value of largest size. A coupling is the size of eQVzz/h, for the isotope's tabulated quadrupole moment Q (Stone, IAEA, INDC(NDS)-0833, 2021). A site's number counts its element's sites in the structure's order.", "Spin–orbit coupling is left out, which can move the gradients at and beside Eu. In our tests it moved some heavy elements' by next to nothing, and Bi's in Bi₂Se₃ by over half.", "We haven't compared a gradient at Eu with measurement, so the known error doesn't cover it.", "The gradients are those of the magnetic state, whose order, uneven filling of the orbitals or slight distortion can give a site a gradient or an asymmetry that the structure's symmetry forbids. Where it makes a site's atoms differ, the largest is given. An NQR line leaves out the hyperfine field of that order, which would split it.", "The remaining notes are on the crystal's structure and ground state.", "r²SCAN puts Eu's filled 4f levels too high, which narrows the gap of a compound of divalent Eu or closes it, and its volume can be 5% too small. r²SCAN puts the magnetic metals Cr, Fe and Co too low in energy beside many of their compounds, so one that has been made can seem unstable, most of all where that element is among its competing phases.", "r²SCAN can give a metal moments that are too large, or that the real one lacks, and can choose the wrong order."], "caution": "Some of these results are doubtful; see the notes after them.", "structure": {"cell": {"a": 3.699, "c": 10.13}, "sites": [["Li", "1a", 0, 0, 0], ["Eu", "1d", 0.5, 0.5, 0.5], ["Co", "4i", 0, 0.5, 0.2239], ["P", "2g", 0, 0, 0.3399], ["P", "2h", 0.5, 0.5, 0.1107]], "relaxed_in": "r²SCAN", "starting_structure": "a guess, made by putting other elements into another crystal's structure, and relaxing or resizing it with learned potentials"}, "values": {"sites": {"Li": {"Vzz_1e21_V_per_m2": -0.06, "asymmetry": 0.0, "isotope": "7Li", "quadrupole_coupling_size_MHz": 0.059, "highest_NQR_line_MHz": 0.029}, "Eu": {"Vzz_1e21_V_per_m2": -4.0, "asymmetry": 0.0, "isotope": "151Eu", "quadrupole_coupling_size_MHz": 87.4, "highest_NQR_line_MHz": 26.2}, "Co": {"Vzz_1e21_V_per_m2": 1.64, "asymmetry": 0.95, "Vzz_axis": "at right angles to c", "isotope": "59Co", "quadrupole_coupling_size_MHz": 16.6, "highest_NQR_line_MHz": 3.22}, "P1": {"Vzz_1e21_V_per_m2": 1.43, "asymmetry": 0.0}, "P2": {"Vzz_1e21_V_per_m2": 3.51, "asymmetry": 0.0}}}, "ground_state": {"method": "r²SCAN", "program": "dft", "energy_above_hull_meV_per_atom": 8, "magnetic_order": "ferromagnetic"}, "notes_on_the_results": {"notes": ["By Löwdin's projections, Co's d orbitals hold 8.02 electrons, and dxy + dx²−y² − (dxz + dyz)/2 − dz² is +0.11, with z along the axis of Vzz. These counts move charge from anions to cations, so they compare only between sites with like neighbours, and to about 0.03 electron. A positive imbalance makes Vzz more positive, but uneven p orbitals, which aren't counted, often outweigh it.", "At Li, Eu, P1 and P2, a coarser mesh of k-points may change the gradient by up to a quarter, or by 0.04 × 10²¹ V/m² where it is small.", "Where the asymmetry is near 1, Vzz's sign and axis say little."]}, "run_times": {"this_property": ["r²SCAN single point with electric field gradients, 2 runs (10 atoms, spin-polarised): 62 s (1,296 k-points) and 1.7 min (2,890 k-points) on 16 vCPUs (Intel Xeon).", "r²SCAN single point (10 atoms, 1,024 k-points, spin-polarised): 22 s on 16 vCPUs (AMD EPYC).", "Together these used 50 vCPU-minutes."]}}